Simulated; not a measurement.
{"material": "amorphous In₅₇Zn₂₉Al₁₄ oxide", "nominal_atomic_percent": {"Al": 5.94, "In": 24.2, "O": 57.54, "Zn": 12.31}, "how_its_cells_were_made": "The learned potential PET-MAD-S 1.6 cooled 6 melts of about 99 atoms (starting temperature 3100 to 3300 K) at 67 to 73 K/ps, with its pressure corrected to DFT's, to 45% of their starting temperature, and then to 300 K in a few ps. VASP, in r²SCAN+rVV10 without spin, then relaxed each glass's atoms and volume at 0 K. Springs kept the hot anions from pairing. So fast a quench leaves more disorder than a real glass has, and the composition may really crystallise or unmix.", "cell": "Number 1 of 6. One cell's values scatter about the glass's.", "atoms_in_the_cell": {"Al": 6, "In": 24, "O": 57, "Zn": 12}, "structure": {"method": "A learned potential's quench, last relaxed in r²SCAN+rVV10 by our DFT code.", "cubic_cell_side_angstrom": 10.761, "positions_angstrom": {"Al": [[4.06, 5.88, 1.07], [9.97, 1.99, 7.52], [1.37, 5.36, 0.41], [9.34, 5.72, 4.72], [3.38, 7.27, 9.41], [6.17, 9.34, 4.63]], "In": [[6.44, 5.8, 9.57], [10.22, 3.25, 2.6], [4.34, 4.65, 6.06], [1.35, 1.76, 9.97], [7.11, 3.17, 1.73], [1.67, 0.74, 2.64], [7.3, 3.98, 6.96], [4.37, 1.88, 7.51], [9.39, 0.5, 0.25], [3.49, 8.22, 2.86], [8.33, 7.55, 6.73], [3.2, 7.55, 6.0], [0.55, 9.14, 8.45], [8.45, 8.46, 9.88], [1.38, 3.28, 5.37], [0.85, 8.24, 0.82], [6.34, 0.24, 10.61], [9.31, 6.16, 1.49], [5.92, 9.25, 7.94], [0.4, 8.72, 4.54], [9.32, 1.11, 4.83], [4.27, 2.77, 10.7], [6.38, 6.04, 3.84], [1.77, 4.45, 8.33]], "O": [[9.6, 10.05, 4.0], [4.73, 6.78, 10.44], [6.97, 9.0, 6.14], [2.42, 5.82, 9.7], [4.38, 9.05, 4.63], [10.68, 4.64, 4.5], [1.65, 0.2, 8.49], [3.04, 2.84, 8.92], [2.55, 5.48, 6.73], [7.85, 1.82, 0.17], [5.59, 1.83, 9.2], [10.74, 6.5, 10.76], [5.55, 1.67, 1.3], [2.92, 4.28, 4.33], [5.56, 4.74, 7.9], [10.35, 9.53, 10.38], [1.77, 10.35, 4.45], [0.16, 1.5, 1.28], [8.35, 5.65, 3.26], [10.36, 0.55, 6.6], [8.95, 4.08, 1.09], [7.03, 7.44, 8.45], [8.53, 2.37, 6.53], [4.75, 9.92, 9.7], [4.98, 6.43, 5.31], [10.23, 7.91, 2.42], [7.89, 9.81, 1.01], [4.52, 10.63, 6.93], [8.18, 4.36, 8.9], [6.94, 8.23, 3.44], [0.69, 4.84, 2.0], [6.25, 0.3, 4.19], [7.5, 10.15, 9.06], [5.88, 3.86, 3.35], [2.84, 1.18, 0.52], [2.23, 8.57, 9.85], [2.11, 9.55, 1.84], [9.68, 7.96, 8.24], [6.02, 4.19, 0.13], [4.86, 9.44, 1.67], [0.4, 3.29, 7.23], [4.02, 7.96, 7.9], [2.07, 7.34, 4.18], [7.61, 7.0, 0.43], [7.93, 5.59, 5.83], [3.45, 4.22, 1.23], [9.83, 7.3, 5.29], [0.42, 2.0, 3.98], [5.58, 2.89, 6.02], [0.8, 3.88, 10.19], [1.54, 8.84, 6.61], [3.57, 1.41, 3.36], [2.48, 6.7, 1.39], [4.99, 6.64, 2.35], [10.04, 1.79, 9.28], [8.32, 2.36, 3.43], [2.74, 1.81, 6.13]], "Zn": [[1.61, 5.59, 3.51], [1.47, 0.24, 6.35], [3.28, 9.93, 8.33], [3.67, 0.21, 5.02], [6.48, 2.22, 4.42], [8.61, 9.07, 2.72], [7.05, 2.96, 9.57], [3.39, 10.03, 0.34], [3.95, 3.33, 2.99], [9.64, 3.73, 10.04], [6.28, 8.08, 1.47], [5.06, 0.37, 2.62]]}}, "density": {"method": "The volume that VASP's r²SCAN+rVV10 gave after the learned potential's quench.", "known_error": "It was 4% from the measured density (root mean square) in 45 oxide glasses and dense films.", "g_per_cm3": 6.15}, "thermal_conductivity": {"method": "Calculated by the harmonic theory of Allen and Feldman, in r²SCAN+rVV10 without spin, by our plane-wave PAW DFT code. That relaxed the cell's atoms again at its volume, to 0.003 eV/Å, and found its force constants by perturbation theory, at 500 eV and Γ. They were interpolated to 4×4×4 wavevectors, with the long-ranged forces of the Born charges. A mode's diffusivity sums its couplings to the others by the heat flux, and we gave that sum's delta function a Gaussian's standard deviation of 1.1 meV, which is four spacings of the lower half of the modes. The modes have Bose–Einstein statistics, and the structure is frozen at every temperature. Anharmonicity, the long free paths of sound waves, any electrons' heat and a film's interfaces are left out.", "known_error": "It usually reads low, and it failed its check on films. For about 55 bulk oxide glasses at room temperature, it gave a median 0.8 of the measured value, and 0.65 to 1.1 for eight in ten. About a quarter of those were measured as diffusivities, which we multiplied by our own heat capacities. For 19 oxide and nitride films the median was 0.8 too, but that range was 0.5 to 1.6, and it predicted the changes between one laboratory's films no better than assuming none. In–Zn and In–Ga–Zn oxides read 0.45 to 0.75, and no oxide of Hf or Zr could be checked. Other temperatures are nearly unchecked, and the cold values can be much lower still, as Si₃N₄'s was at 100 K.", "at_300_k_w_per_m_k": 0.774, "along_x_y_and_z_at_300_k_w_per_m_k": [0.798, 0.727, 0.795], "by_temperature_w_per_m_k": {"100 K": 0.433, "150 K": 0.571, "200 K": 0.666, "250 K": 0.73, "300 K": 0.774, "400 K": 0.826, "500 K": 0.854, "600 K": 0.871}}, "dielectric_response": {"method": "Perturbation theory in r²SCAN+rVV10 by our DFT code, on a shifted 2×2×2 mesh, with the ions' part from the harmonic modes at Γ. One soft mode can dominate that part in a cell.", "known_error": "These weren't themselves checked against measurements. In 356 oxide cells both constants were a median 2% above those of a method in VASP, whose static constant erred by about 25% against measured oxides. That one was 1.6 to 1.8 times too high for five of nine films with much La or Zr, and only 0.4 to 0.6 of the four highest measured constants, those of Nb₂O₅, SrTa₂O₆, LaLuO₃ and a bismuth borate.", "electronic_dielectric_constant": 4.15, "static_dielectric_constant": 13.9, "mean_born_charges_e": {"Al": 2.82, "In": 3.22, "O": -2.1, "Zn": 2.13}}, "run_times": ["r²SCAN+rVV10 relaxation, perturbation theory with a field and Allen–Feldman sums in our DFT code (99 atoms): 583 s on 16 vCPUs (AMD EPYC)."]}